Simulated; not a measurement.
{"formula": "CaLaAgZn", "space_group": "F-43m", "property": "Bader charges", "method": {"name": "r²SCAN, with Bader's analysis of the density", "program": "our DFT code", "known_error": "In our tests on over 100 crystals, our DFT code's and VASP's mean charges of an element differed by 0.01 e in the median, and by about 0.3 e at most, in perchlorates, where our DFT code's match a calculation with all the electrons."}, "notes": ["A Bader charge is not an oxidation state: in a salt it's usually smaller, and in an alloy it also counts how the atoms share the space.", "Our own script averages the atoms' charges, and gives any maximum of the density on a bond between two like atoms of a non-metal or metalloid to those atoms.", "Electrons between the atoms, as in an electride, count as an atom's unless the density has a maximum there."], "structure": {"cell": {"a": 7.458}, "sites": [["Ca", "4a", 0, 0, 0], ["La", "4b", 0.5, 0.5, 0.5], ["Ag", "4c", 0.25, 0.25, 0.25], ["Zn", "4d", 0.75, 0.75, 0.75]], "relaxed_in": "r²SCAN", "starting_structure": "a calculated one from the Alexandria database"}, "values": {"mean_charges_e": {"Ca": 1.32, "La": 1.24, "Ag": -1.39, "Zn": -1.17}, "mean_basin_volumes_Å3": {"Ca": 15.2, "La": 25.6, "Ag": 32.9, "Zn": 30.0}}, "ground_state": {"method": "r²SCAN", "program": "our DFT code", "energy_above_hull_meV_per_atom": 11, "magnetic_order": "none"}, "run_times": {"this_property": ["Our DFT code, r²SCAN single point with Bader charges (4 atoms, 13×13×13 k-mesh): 12 s on 4 vCPUs (AMD EPYC)."]}}